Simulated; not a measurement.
{"formula": "CsSnBrCl2", "space_group": "I4/mcm", "property": "band gap", "method": {"name": "HSE06, without phonons or spin–orbit coupling, but for the values that name the coupling", "program": "dft", "known_error": "In our tests on 31 oxides and halides of Zn, Cd, Ga, In, Ge, Sn or Sb, HSE06's gap was nearly always narrower than the measured one, by 0.55 eV on average."}, "notes": ["The change that spin–orbit coupling makes to the gap is from HSE06 made self-consistent with it.", "If this is a halide perovskite, its gap with the coupling is far too narrow: in our tests by 0.5 eV with germanium, and in static cubic cells by 1.1 to 2.1 with tin and 1.5 with lead."], "structure": {"cell": {"a": 7.668, "c": 11.733}, "sites": [["Cs", "4b", 0, 0.5, 0.25], ["Sn", "4c", 0, 0, 0], ["Br", "4a", 0, 0, 0.25], ["Cl", "8h", 0.1914, 0.6914, 0]], "relaxed_in": "r²SCAN+rVV10", "starting_structure": "a calculated one, made by putting other elements into a structure from the Materials Project or the Crystallography Open Database and relaxing it with the learned potential PET-OMat"}, "values": {"band_gap_eV": 1.15, "gap_type": "direct", "valence_top_at": "Γ", "conduction_bottom_at": "Γ", "least_direct_gap_eV": 1.15, "band_gap_with_spin_orbit_eV": 1.02, "least_direct_gap_with_spin_orbit_eV": 1.02}, "measured": ["Measured on CsSnBrCl2 (alloy, Pm-3m): band gap 2.42 eV (diffuse reflectance)."], "ground_state": {"method": "r²SCAN+rVV10", "program": "dft", "energy_above_hull_meV_per_atom": 14, "band_gap_eV": 0.81, "band_gap_with_spin_orbit_eV": 0.69, "magnetic_order": "none"}, "run_times": {"this_property": ["HSE06 single point with band energies (10 atoms, 75 k-points, bands at 1 k-point): 11 s on 16 vCPUs (AMD EPYC).", "HSE06 single point (10 atoms, 16 k-points): 6 s on 16 vCPUs (AMD EPYC).", "HSE06+SOC single point (10 atoms, 16 k-points): 28 s on 16 vCPUs (AMD EPYC).", "Together these used 12 vCPU-minutes."]}}